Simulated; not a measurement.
{"film": "amorphous InGaZnO₄ (cooled at 270 K/ps)", "defect": "an oxygen vacancy", "method": "Plane-wave PAW DFT in VASP 6.6.1, with the potentials In_d, Ga_d_GW, Zn, O and H, at 450 eV, in a periodic amorphous cell of about 72 metal atoms, made self-consistent at the one k-point (¼, ¼, ¼). Each run begins with a rough one in PBEsol, which in a charged cell gives a BRMIX warning, as it starts from neutral atoms. Every run is a single point at a structure that r²SCAN relaxed in our DFT code, in a cell that a learned potential had quenched. A defect's structure is a minimum from a search about one site. It needn't be the lowest there, nor its charge the stable one. The cell has one defect for about 100 O, and a uniform background cancels any charge. Its O are matched to the perfect film's by the least movement, which also names any vacant site, and a distance from the defect is from the nearest of that site and its H. r²SCAN and LAK are meta-GGAs, and HSE06 is a screened hybrid. A quadrupole coupling, as NMR sees it, is C_Q = eQV_zz/h, where V_zz is the largest principal value in size of the electric field gradient at the nucleus, with the atoms at rest and no spin. η is that tensor's asymmetry, from 0 to 1, and near 1 the sign of C_Q means little. Q is 2.85783 for ²H, −25.58 for ¹⁷O, 772 for ¹¹⁵In, 107 for ⁷¹Ga and 122 for ⁶⁷Zn, in mb (Pyykkö, Mol. Phys. 116, 1328, 2018), the last good to 8%. The cores are frozen, so their polarisation is left out. The atoms described are any H, any hydroxyl's O, the nearest metal to any H on metal and, where electrons are trapped, the nearby metal or pair of metals whose spheres gain most s electrons in r²SCAN. Beside an H, those must also match the metals that hold the electrons in our DFT code. If that leaves no O or no metal, the most changed one is added, which is that within 4 Å whose 1s level the defect moves most, up or down. In, Ga and Zn count as bonded to O within 2.65, 2.35 and 2.5 Å, and to H within 2.45, 2.2 and 2.25, and H to O within 1.3.", "film's_making": "The film is modelled by 8 cubic, periodic and stoichiometric cells of 168 atoms, with no surface and no hydrogen of their own. A learned potential cooled each from a melt, at 270 K/ps from 1,900 to 700 K, at no pressure. r²SCAN relaxed the cells to zero pressure, though a cube keeps a shear stress of about 1 GPa, and aged them: it put a vacancy (neutral, and +2) or a proton at each O, or a hydride beside each metal atom, relaxed, undid that and relaxed again, and kept any form that was over 0.04 eV lower with no O–O or metal–metal bond. A wider search can still find lower ones. A sputtered or ALD film isn't made so, and its structure may differ.", "known_errors": "Against PySCF's r²SCAN with all electrons in 11 small molecules, the gradients at In, Ga and Zn were on average 10 to 12% too small with the usual potentials, and 2 to 4% with semicore ones, which free the next s and p shells. With either they were about 4% too small at O, and 3% too large at H. In four cells of amorphous InGaZnO₄, semicore potentials raised In's by 10%, Ga's by 9% and Zn's by 4%. No value here is corrected for that. In five defects' cells with the usual potentials, a cutoff of 600 eV or four k-points moved an element's in r²SCAN by under 1% on average. No larger cell was tried, and no second code has repeated a film.", "lab_check": "Against seven measured couplings of Zn, Ga and O in crystalline oxides and hydroxides, r²SCAN's median miss was 20%, which misses our bar of 15%, LAK's 20% and HSE06's 18%. r²SCAN's were 20 to 26% too small at three Ga, 43% at the one Zn, and up to 17% too large at three O. With semicore potentials, which we tried afterwards, its median miss was 18%. We found none at In or H, or in a film.", "series": "Quadrupole couplings: oxygen vacancies in amorphous InGaZnO₄ (cooled at 270 K/ps)", "cell": {"name": "cell 8, site 156", "atoms_with_no_defect": "In24 Ga24 Zn24 O96", "side_Å": 12.96, "film's_density_g/cm³": 5.75}, "charge": "0", "metals_about_the_vacant_site_in_the_perfect_film": "InGaZn2", "atoms_within_4_Å_of_the_defect_or_described_below,_by_their_numbers_in_this_cell,_xyz_in_Å": "the vacant site: 0.00 0.00 0.00; In 16: 0.48 0.73 -1.33; Zn 67: 0.01 1.07 1.39; Ga 37: 1.92 -1.13 0.54; O 73: 1.52 -1.28 -1.24; O 140: 1.91 0.53 1.53; O 165: -1.26 -0.34 2.30; Zn 50: -2.65 -0.41 0.92; O 123: 0.98 -2.26 1.61; O 130: -1.08 0.74 -2.71; O 103: 2.65 1.38 -1.11; O 119: -2.94 1.38 0.12; O 155: -3.01 -1.33 -0.78; Ga 31: -0.50 -2.08 2.62; Ga 35: 2.82 1.89 0.61; Zn 55: -2.86 0.56 -1.91; O 127: -1.07 2.44 2.26; Ga 24: -2.08 2.91 0.79; O 111: 0.67 2.81 -2.49; In 14: -2.07 -2.51 -2.29; O 82: -0.47 -1.97 -3.43", "about_this_form": ["In r²SCAN this form's highest filled level lies 0.3 to 0.7 eV under the conduction edge. ", "The perfect film here is a lower form of the cell, to which the search for this defect led.", "Ga 37 gains under 0.2 e of Bader charge in our DFT code's r²SCAN, or a tenth of the two trapped electrons, so it isn't counted as sharing them."], "nuclei": [{"nucleus": "¹⁷O of atom 82", "is": "the most changed O within 4 Å", "neighbours_(and_how_many_O_each_metal_has)": "In at 2.03 Å (5 O), In at 2.04 Å (5 O), In at 2.36 Å (6 O)", "from_the_defect_Å": 3.99, "in_the_perfect_film": "In at 2.09 Å (6 O), In at 2.10 Å (5 O), In at 2.30 Å (6 O)", "moved_from_there_Å": 0.32, "in_the_perfect_film_in_r²SCAN": {"C_Q_MHz": 5.22, "η": 0.36}, "C_Q_MHz": {"r²SCAN": 3.9, "LAK": 3.61, "HSE06": 4.15}, "η": {"r²SCAN": 0.38, "LAK": 0.35, "HSE06": 0.41}}, {"nucleus": "¹¹⁵In of atom 16", "is": "a metal with a share of the trapped electrons", "neighbours": "O at 2.09, 2.27, 2.28 and 2.39 Å; nearest metal Zn at 2.77 Å", "from_the_defect_Å": 1.59, "in_the_perfect_film": "O at 2.05, 2.09, 2.18, 2.30, 2.33 and 2.43 Å; nearest metal Ga at 2.95 Å", "moved_from_there_Å": 1.1, "s_electrons_gained_in_r²SCAN": 0.17, "in_the_perfect_film_in_r²SCAN": {"C_Q_MHz": -334, "η": 0.5}, "C_Q_MHz": {"r²SCAN": -247, "LAK": -250, "HSE06": -262}, "η": {"r²SCAN": 0.72, "LAK": 0.75, "HSE06": 0.74}}, {"nucleus": "⁷¹Ga of atom 37", "is": "a metal that gains s electrons but holds little of the trapped ones", "neighbours": "O at 1.81, 1.84, 1.84 and 1.93 Å; nearest metal In at 3.00 Å", "from_the_defect_Å": 2.29, "in_the_perfect_film": "O at 1.83, 1.88, 1.90, 2.03 and 2.04 Å; nearest metal Zn at 2.91 Å", "moved_from_there_Å": 0.26, "s_electrons_gained_in_r²SCAN": 0.05, "in_the_perfect_film_in_r²SCAN": {"C_Q_MHz": 11.7, "η": 0.53}, "C_Q_MHz": {"r²SCAN": 20.6, "LAK": 20.6, "HSE06": 21.0}, "η": {"r²SCAN": 0.21, "LAK": 0.21, "HSE06": 0.21}}], "other_atoms_within_4_Å": {"columns": "the atom (and its neighbours), its distance from the defect in Å, C_Q in MHz in the perfect film in r²SCAN, the same here in r²SCAN, LAK and HSE06, and η here in r²SCAN", "rows": ["Zn 67 (3 O, was 4 O) 1.75 -31.7 -23.4 -23.3 -24.1 0.26", "O 73 (In2Ga) 2.35 5.98 6.57 6.17 6.76 0.71", "O 140 (Ga2Zn, was Ga3Zn) 2.50 2.45 3.42 3.20 3.57 0.66", "O 165 (Ga2Zn2) 2.64 -2.70 2.28 2.22 2.37 0.72", "Zn 50 (4 O) 2.83 -20.4 21.7 22.2 22.0 0.42", "O 123 (Ga2Zn) 2.94 5.11 5.49 5.05 5.72 0.78", "O 130 (In2GaZn) 3.01 2.96 2.78 2.62 2.84 0.66", "O 103 (InGa2) 3.19 4.59 4.69 4.35 4.85 0.63", "O 119 (GaZn3) 3.25 -2.65 -3.46 -3.28 -3.62 0.45", "O 155 (In2Zn2, was In2Zn) 3.38 4.47 2.93 2.72 3.11 0.40", "Ga 31 (4 O) 3.38 17.7 18.4 18.4 19.0 0.29", "Ga 35 (4 O) 3.45 15.7 13.7 13.6 14.2 0.46", "Zn 55 (6 O, was 4 O) 3.49 23.5 -22.2 -22.7 -22.9 0.12", "O 127 (GaZn2) 3.49 4.90 4.16 3.86 4.32 0.68", "Ga 24 (4 O) 3.66 5.9 7.6 7.6 7.9 0.88", "O 111 (In2GaZn, was InGaZn) 3.81 5.28 -3.20 -3.02 -3.38 0.49", "In 14 (5 O) 3.98 206 233 229 246 0.39"]}, "run_times": ["r²SCAN ground state, with core levels and field gradients, in VASP, 2 runs (167 to 168 atoms): 674 to 839 s each on 16 vCPUs (Intel Xeon).", "LAK ground state, with core levels and field gradients, in VASP (167 atoms): 897 s on 16 vCPUs (AMD EPYC).", "HSE06 ground state, with core levels and field gradients, in VASP (167 atoms): 4,254 s on 16 vCPUs (AMD EPYC)."]}